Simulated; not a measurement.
{"formula": "Lu(HSeO3)(SeO3)·2H2O", "space_group": "P2_12_12_1", "property": "effective masses", "method": {"name": "r²SCAN+rVV10 without spin–orbit coupling or phonons, as the bare bands' conductivity masses, averaged over each edge's carriers at 300 K", "program": "The DFT code and BoltzTraP2 26.3.1"}, "notes": ["The layers lie in the ab plane.", "A carrier's mass is the harmonic mean over directions.", "The distance to the next band is the least at one k-point, among the states within 0.1 eV of the edge.", "r²SCAN puts lutetium's filled 4f level too high, so it may form the valence top here or mix into it, where a real crystal's doesn't.", "Coordinates of k are in the reciprocal axes of the conventional cell.", "The remaining notes are on the crystal's structure and ground state.", "The gap in r²SCAN+rVV10 is typically 20 to 30% too narrow, by our tests."], "caution": "Some of these results are doubtful; see the notes after them.", "values": {"electron_mass_mₑ": 6.4, "electron_masses_by_direction_mₑ": {"along b": 6.0, "along a": 6.1, "along c": 7.3}, "electron_mass_within_layers_mₑ": 6.0, "electron_density_of_states_mass_mₑ": 12, "effective_density_of_conduction_states_at_300_K_per_cm3": 1e+21, "conduction_bottom_at": "near k = (0.43, 0.28, 0)", "distance_to_the_next_conduction_band_eV": 0.0, "hole_mass_mₑ": 6.0, "hole_masses_by_direction_mₑ": {"along b": 3.3, "along a": 5.7, "along c": 40}, "hole_mass_within_layers_mₑ": 4.2, "hole_density_of_states_mass_mₑ": 6.7, "effective_density_of_valence_states_at_300_K_per_cm3": 4.3e+20, "valence_top_at": "zone-boundary point k = (0, 0, 0.5)", "distance_to_the_next_valence_band_eV": 0.0}, "structure": {"cell": {"a": 6.468, "b": 6.789, "c": 15.836}, "sites": [["Lu", "4a", 0.1228, 0.118, 0.2171], ["H", "4a", 0.0412, 0.2545, 0.8985], ["H", "4a", 0.025, 0.4263, 0.1016], ["H", "4a", 0.1084, 0.2569, 0.0399], ["H", "4a", 0.182, 0.0764, 0.9167], ["H", "4a", 0.1858, 0.167, 0.5483], ["Se", "4a", 0.129, 0.3269, 0.4229], ["Se", "4a", 0.1508, 0.3767, 0.7268], ["O", "4a", 0.0368, 0.8882, 0.699], ["O", "4a", 0.0572, 0.2074, 0.5176], ["O", "4a", 0.1095, 0.9093, 0.1014], ["O", "4a", 0.0878, 0.1684, 0.9438], ["O", "4a", 0.1119, 0.3087, 0.0986], ["O", "4a", 0.1467, 0.1206, 0.362], ["O", "4a", 0.1852, 0.4392, 0.2598], ["O", "4a", 0.1906, 0.8008, 0.2667]], "relaxed_in": "r²SCAN+rVV10", "starting_structure": "a measured one from the Crystallography Open Database"}, "ground_state": {"method": "r²SCAN+rVV10", "program": "dft", "energy_above_hull_meV_per_atom": 0, "magnetic_order": "none"}, "notes_on_the_results": {"notes": ["The conduction band comes within 0.02 eV of its bottom at a point near k = (0, 0.42, 0) too.", "Two bands meet at the valence top, to within 5 meV.", "HSE06 puts the conduction bottom near k = (0.47, 0.23, 0), so the electrons' masses may differ from these."], "on_the_method": {"known_error": "We have no test on bands as narrow as its electrons' and holes', whose masses depend strongly on the functional, and whose real carriers often hop as small polarons."}}, "run_times": {"this_property": ["r²SCAN+rVV10 single point with band energies, 7 runs (64 atoms, 18 k-points): from 12 s (bands at 4 k-points) to 11 min (bands at 320 k-points) on 16 vCPUs, summing to 22 min.", "BoltzTraP2, band interpolation and Boltzmann transport (64 atoms, 16 bands, 308 irreducible k-points): 10 s on 4 vCPUs (AMD EPYC).", "Together these used 6.0 vCPU-hours."]}}